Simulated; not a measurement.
{"formula": "Nb4AuB2S", "space_group": "P-6m2", "property": "Bader charges", "method": {"name": "r²SCAN, with Bader's analysis of the density", "program": "our DFT code", "known_error": "In our tests on over 100 crystals, our DFT code's and VASP's mean charges of an element differed by 0.01 e in the median, and by about 0.3 e at most, in perchlorates, where our DFT code's match a calculation with all the electrons."}, "notes": ["A Bader charge is not an oxidation state: in a salt it's usually smaller, and in an alloy it also counts how the atoms share the space.", "Our own script averages the atoms' charges, and gives any maximum of the density on a bond between two like atoms of a non-metal or metalloid to those atoms.", "Electrons between the atoms, as in an electride, count as an atom's unless the density has a maximum there.", "The values leave out spin–orbit coupling."], "structure": {"cell": {"a": 3.296, "c": 12.64}, "sites": [["Nb", "2g", 0, 0, 0.3646], ["Nb", "2h", "1/3", "2/3", 0.1727], ["Au", "1a", 0, 0, 0], ["B", "2i", "2/3", "1/3", 0.2647], ["S", "1d", "1/3", "2/3", 0.5]], "relaxed_in": "r²SCAN", "starting_structure": "a calculated one from the Open Quantum Materials Database"}, "values": {"mean_charges_e": {"Nb": 1.38, "Au": -1.03, "B": -1.63, "S": -1.24}, "mean_basin_volumes_Å3": {"Nb": 13.2, "Au": 23.8, "B": 12.3, "S": 18.0}}, "ground_state": {"method": "r²SCAN", "program": "our DFT code", "energy_above_hull_meV_per_atom": 65, "magnetic_order": "none"}, "run_times": {"this_property": ["Our DFT code, r²SCAN single point with Bader charges (8 atoms, 900 k-points): 23 s on 4 vCPUs (AMD EPYC)."]}}